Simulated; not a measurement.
{"formula": "MgB3O3(OH)5·5H2O", "space_group": "P-1", "property": "refractive index and optical absorption", "method": {"name": "r²SCAN+rVV10 by independent particles, moved to HSE06's gap, without excitons, local fields, phonons or spin–orbit coupling", "program": "dft", "known_error": "In our tests on 54 crystals with direct gaps over 1.2 eV, it missed the refractive index measured below the gap by 3% on average, while Abbe numbers were about a quarter too high, and absorption near the edge was often only half the measured."}, "notes": ["Local fields would lower the index and the absorption most for light polarised perpendicular to its chains.", "The onsets share the error of HSE06's gap. In our tests on 19 crystals other than halides to which it gave over 6 eV, HSE06 missed the measured gap, mostly an edge of absorption, by 0.65 eV on average, and was usually too narrow.", "The remaining notes are on the crystal's structure and ground state.", "The gap in r²SCAN+rVV10 is typically 20 to 30% too narrow, by our tests."], "caution": "The crystal's structure or ground state is in some doubt; see the notes after the results.", "structure": {"cell": {"a": 6.376, "b": 8.246, "c": 10.442, "alpha": 105.74, "beta": 99.14, "gamma": 109.23}, "sites": [["Mg", "2i", 0.1959, 0.3463, 0.2689], ["H", "2i", 0.0292, 0.2969, 0.4659], ["H", "2i", 0.0419, 0.7227, 0.19], ["H", "2i", 0.0818, 0.0179, 0.8743], ["H", "2i", 0.1364, 0.5468, 0.7599], ["H", "2i", 0.1461, 0.9044, 0.4017], ["H", "2i", 0.1737, 0.2508, 0.7664], ["H", "2i", 0.1826, 0.7269, -0.0005], ["H", "2i", 0.1948, 0.0272, 0.1647], ["H", "2i", 0.2294, 0.2285, 0.4788], ["H", "2i", 0.2441, 0.5227, 0.0819], ["H", "2i", 0.2898, 0.3373, 0.0294], ["H", "2i", 0.3176, 0.6882, 0.4536], ["H", "2i", 0.3769, 0.5336, 0.616], ["H", "2i", 0.4053, 0.1216, 0.028], ["H", "2i", 0.4239, 0.7056, 0.3281], ["B", "2i", 0.3063, 0.9833, 0.6027], ["B", "2i", 0.3521, 0.7678, 0.7265], ["B", "2i", 0.4958, 0.8836, 0.1456], ["O", "2i", 0.0491, 0.2897, 0.7427], ["O", "2i", 0.0744, 0.0721, 0.1825], ["O", "2i", 0.1431, 0.6681, 0.7641], ["O", "2i", 0.1937, 0.3327, 0.4697], ["O", "2i", 0.213, 0.3999, 0.0875], ["O", "2i", 0.2434, 0.0151, 0.4826], ["O", "2i", 0.2574, 0.7417, 0.0927], ["O", "2i", 0.2658, 0.809, 0.6001], ["O", "2i", 0.3331, 0.6186, 0.3661], ["O", "2i", 0.3612, 0.1552, 0.9468], ["O", "2i", 0.4063, 0.1318, 0.7217], ["O", "2i", 0.4754, 0.6493, 0.6907], ["O", "2i", 0.4902, 0.0637, 0.1655]], "relaxed_in": "r²SCAN+rVV10", "starting_structure": "a calculated one from the Materials Project"}, "values": {"refractive_index_at_long_wavelengths": 1.51, "electronic_permittivity": 2.28, "refractive_index_at_589_nm": 1.52, "refractive_index_at_589_nm_by_polarisation": {"at 24° from a": 1.5, "at 32° from c": 1.52, "nearly perpendicular to the ac plane": 1.53}, "birefringence_at_long_wavelengths": 0.029, "birefringence_at_589_nm": 0.03, "abbe_number": 93, "onset_of_direct_absorption_at_1_per_μm_eV": 7.9, "onset_above_band_gap_eV": 0.79, "onset_of_direct_absorption_at_10_per_μm_eV": 8.71, "direct_absorption_at_589_nm_per_μm": 0, "efficiency_of_an_ideal_solar_cell_0.5_μm_thick_by_direct_absorption_percent": 0.0}, "measured": ["Measured: refractive index 1.51 (kurnakovite, at 589 nm, single listed value).", "Measured: size of the birefringence 0.036 (kurnakovite, at 589 nm)."], "ground_state": {"method": "r²SCAN+rVV10", "program": "dft", "energy_above_hull_meV_per_atom": 0, "magnetic_order": "none"}, "notes_on_the_results": {"notes": ["Every transition is moved up by 1.38 eV, which makes the least direct gap 7.24 eV, as in HSE06. The band gap in HSE06 is 7.10 eV, and without phonons nothing is absorbed between the two.", "The transition across r²SCAN+rVV10's least direct gap, at Γ, is weak: its Kane energy 2|p|²/m is 0.03 eV, as a mean over polarisations. That is summed over the 2 transitions within about 0.03 eV of the lowest. The first transition at that point whose mean Kane energy is 1 eV or more lies 1.04 eV higher.", "Direct absorption that is under 1 per μm, but can still matter in a thick piece, begins at the least direct gap of 7.24 eV.", "Some polarisation reaches 1 per μm at 7.80 eV, and at 8.19 eV all of them do, a spread of 0.39 eV. The first polarisation lies at 47° from a and the last at 8° from b, 82° apart.", "Up to 14 eV, the mean ε₂, smoothed by 0.1 eV, has a peak of 1.6 at 11.0 eV.", "The remaining notes are on the crystal's structure and ground state.", "Learned potentials relaxed some other structures of this formula and put them higher, and DFT didn't calculate them, so one may still be lower."]}, "run_times": {"this_property": ["HSE06 single point with band energies (64 atoms, 18 k-points, bands at 6 k-points): 27 s on 16 vCPUs (AMD EPYC).", "r²SCAN+rVV10 single point with independent-particle optics (64 atoms, 48 k-points, 24-point k-mesh for the optics, 252 bands, k·p interpolation between the k-points): 62 s on 16 vCPUs (AMD EPYC).", "r²SCAN+rVV10 single point with independent-particle optics (64 atoms, 48 k-points, 1 k-point for the optics, 100 empty bands): 37 s on 16 vCPUs (AMD EPYC).", "Together these used 34 vCPU-minutes."]}}